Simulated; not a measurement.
{"step": "Hf–O + H₂ → Hf–H + H–O", "site": "one of the stack's own Hf–O bonds", "place": "0.9 Å into the amorphous HfO₂ from interface 2, amorphous HfO₂ over amorphous SiO₂", "stack": "amorphous HfO₂ on amorphous SiO₂", "model": "The clean cell has 225 atoms and is 11.0 × 11.0 Å in the plane. It repeats 12 Å of amorphous HfO₂ and 12 Å of amorphous SiO₂, with no vacuum. The periodic stack has 12 Å of amorphous HfO₂ and 12 Å of amorphous SiO₂, with two abrupt interfaces and no hydrogen. Both glasses were melted and quenched together, with walls to keep their cations from mixing, on the learned potential NEP89, and then annealed on the learned potential PET-MAD, while a restraint kept the layers from polarising along the normal. This one was chosen from 12 that r²SCAN relaxed, by their energies, gaps, built-in fields and odd coordinations. r²SCAN aged it by keeping whichever of 441 local disturbances lowered it, and relaxed its atoms and its period at a fixed area. It is one model of many possible local structures.", "method": "Plane-wave PAW DFT in our DFT code, with waves that fade out about a cutoff of 510 eV and end at 561, the one k-point (¼, ¼, ¼) and 0.01 eV of Gaussian smearing. A model of springs sketched routes for this step, with its possible partners and the sides from which they meet. PET-MAD and another learned potential followed those, and proposed 2 routes. The meta-GGA r²SCAN took a single point at each one's top, and relaxed the ends of each, with all atoms free in a fixed lattice. It ran a climbing-image nudged elastic band of five inner images on 1 of them. The screened hybrid HSE06 then relaxed that route's ends and band again. The values in the double range-separated hybrid HISS are single points on HSE06's structures. The values in r²SCAN+rVV10 and the GGA RPBE are single points on r²SCAN's structures. The periodic images of each stage's fitted dipole are removed by this study's own model of layered dielectrics. Every functional's start, top and end were solved with a search for lower electronic states. This is one step at one site of one model, and another mechanism can be lower. The energies have no vibrations, tunnelling or temperature.", "known_errors": "Against 10 measured activation energies of H₂'s reaction with dangling bonds and of the H's loss, with zero-point terms, HSE06 was 0.35 eV off on average (16% of their size). That missed our marks, but beat predicting no change between like cases. The others' mean misses were: HISS 0.36 eV (17%), r²SCAN 0.39 eV (18%). At the Si and Ge of a channel, its barriers counted from H₂ in the gas were on average 0.33 eV too low (21%), and its energies to free an H atom 0.48 eV too high (18%). Some of the measured barriers count from H₂ dissolved in the oxide, which could move that first error by 0.1 eV (6%) either way. Those are all in Si, SiGe, SiC or SiO₂, and no other material's, passivant's or step's energy was checked. In 162 cases drawn at random, a wider search from another seed found a top over 0.1 eV lower in r²SCAN for 11, by up to 1.05 eV (65% of its barrier). In 124 cases, VASP's r²SCAN barrier on the same structures differed by 0.01 eV on average (0.9%).", "notes": ["In HSE06 and r²SCAN the step between the relaxed ends differs from its name, as Si146–H226 also forms."], "conventions": "The reaction energy is the end's less the start's. Each is this route's own local minimum, with the reactants or the products side by side, and their lowest form can lie well under it. Atoms keep their numbers in the clean stack, but for added ones and the site's own H, which follow those, and z runs across the layers. Each near atom is given in one periodic image, so a bond may cross the cell's edge. An IAO charge is an atom's charge in our DFT code's intrinsic atomic orbitals.", "bonds_in_HSE06": {"broken": ["Hf31–O85", "Hf32–H226", "H226–H227"], "formed": ["Hf31–H226", "O85–H227", "Si146–H226"]}, "barrier_eV": {"HSE06": 1.3, "HISS": 1.42, "r²SCAN": 1.38, "r²SCAN+rVV10": 1.4, "RPBE": 1.25}, "reverse_barrier_eV": {"HSE06": 0.58, "HISS": 0.57, "r²SCAN": 0.57, "r²SCAN+rVV10": 0.58, "RPBE": 0.7}, "reaction_energy_eV": {"HSE06": 0.72, "HISS": 0.84, "r²SCAN": 0.81, "r²SCAN+rVV10": 0.82, "RPBE": 0.55}, "eV over the neutral site alone and H₂ in the gas": {"start": {"HSE06": 0.54, "HISS": 0.49, "r²SCAN": 0.45, "r²SCAN+rVV10": 0.34, "RPBE": 0.85}, "top": {"HSE06": 1.85, "HISS": 1.91, "r²SCAN": 1.84, "r²SCAN+rVV10": 1.74, "RPBE": 2.1}, "end": {"HSE06": 1.27, "HISS": 1.33, "r²SCAN": 1.26, "r²SCAN+rVV10": 1.16, "RPBE": 1.4}}, "agreement_of_the_functionals": {"spread_of_the_barrier": "0.17 eV, or 13% of HSE06's barrier", "all_give_the_reaction_energy_one_sign": true}, "paths": {"HSE06": {"distance_along_it_angstrom": [0.0, 0.91, 1.86, 2.72, 3.63, 4.71, 5.84], "uncorrected_energy_eV": [0.0, 0.04, 0.15, 0.4, 1.3, 0.98, 0.72], "lengths_angstrom": {"Hf31–O85": [2.63, 2.85, 2.97, 3.0, 2.93, 3.23, 3.55], "Hf31–H226": [3.69, 3.33, 3.05, 2.49, 1.96, 1.97, 2.0], "Hf32–H226": [2.42, 2.63, 3.04, 3.15, 3.23, 3.58, 3.45], "O85–H227": [2.03, 2.18, 2.09, 1.87, 1.07, 0.97, 0.96], "Si146–H226": [3.65, 3.25, 2.93, 2.73, 2.46, 1.75, 1.56], "H226–H227": [0.75, 0.74, 0.74, 0.75, 1.2, 1.88, 2.31]}}, "r²SCAN": {"distance_along_it_angstrom": [0.0, 0.89, 1.87, 2.67, 3.54, 5.14, 5.57], "uncorrected_energy_eV": [0.0, 0.05, 0.19, 0.51, 1.38, 0.84, 0.81], "lengths_angstrom": {"Hf31–O85": [2.73, 2.92, 3.02, 3.02, 2.96, 3.49, 3.56], "Hf31–H226": [3.66, 3.3, 2.96, 2.38, 1.93, 2.0, 2.0], "Hf32–H226": [2.43, 2.67, 3.08, 3.16, 3.27, 3.49, 3.45], "O85–H227": [2.05, 2.17, 2.05, 1.8, 1.03, 0.97, 0.97], "Si146–H226": [3.61, 3.21, 2.89, 2.67, 2.42, 1.59, 1.56], "H226–H227": [0.74, 0.74, 0.74, 0.75, 1.32, 2.17, 2.3]}}}, "hydrogen's_vibrations_in_r²SCAN": {"moving_atoms_with_all_others_held": ["H226", "H227"], "harmonic_modes_per_cm": {"start": [276, 449, 509, 705, 759, 4350], "top": [435, 879, 1121, 1324, 1436, 2539], "end": [486, 892, 988, 1475, 1840, 3619], "H₂ in the gas": [4437]}, "note": "The top's unstable mode needs atoms that are held here, so it isn't among these, and the top's zero-point term keeps a mode too many.", "zero_point_energy_to_add_eV": {"barrier": {"H": 0.043, "D": 0.03}, "top_over_H₂_in_the_gas": {"H": 0.2, "D": 0.14}, "reverse_barrier": {"H": -0.097, "D": -0.069}, "reaction_energy": {"H": 0.14, "D": 0.099}}}, "rates": {"about": "Estimates as (kT/h) exp(−barrier/kT), with any zero-point term above, and with no entropy or tunnelling. They are for atoms that already lie as at that end, so the supply of a reactant isn't in them. A barrier under 0.15 eV has none, nor has a path with no top between its ends, or an end that is held or that lies over a dip. The isotope ratio is from the harmonic partition functions of the modes above. An error of 0.1 eV is a factor of 18 at 125 °C, and of 6 at 400 °C.", "forward at 125 °C": {"log10_per_second": {"HSE06": -4.1, "HISS": -5.6, "r²SCAN": -5.1, "r²SCAN+rVV10": -5.3, "RPBE": -3.4}, "spread_in_decades": 2.2, "rate_over_that_with_D_for_every_moving_H": 1.0}, "forward at 400 °C": {"log10_per_second": {"HSE06": 3.1, "HISS": 2.2, "r²SCAN": 2.5, "r²SCAN+rVV10": 2.3, "RPBE": 3.5}, "spread_in_decades": 1.3, "rate_over_that_with_D_for_every_moving_H": 1.2}, "reverse at 125 °C": {"log10_per_second": {"HSE06": 6.8, "HISS": 6.9, "r²SCAN": 6.9, "r²SCAN+rVV10": 6.8, "RPBE": 5.3}, "spread_in_decades": 1.6, "rate_over_that_with_D_for_every_moving_H": 2.2}, "reverse at 400 °C": {"log10_per_second": {"HSE06": 9.5, "HISS": 9.6, "r²SCAN": 9.6, "r²SCAN+rVV10": 9.5, "RPBE": 8.6}, "spread_in_decades": 1.0, "rate_over_that_with_D_for_every_moving_H": 1.5}}, "electrons_in_HSE06": {"gap of amorphous HfO₂, eV": 5.55, "start": {"iao_charges": {"H226": 0.0, "H227": 0.04, "Hf31": 1.58, "O85": -0.89}}, "top": {"iao_charges": {"H226": -0.29, "H227": 0.32, "Hf31": 1.44, "O85": -0.81}, "localised orbitals over the valence edge of amorphous HfO₂": [{"eV": 0.85, "spin": "both", "filling": 1.0, "largest_shares": {"H226": 0.43, "O203": 0.13, "O85": 0.12, "H227": 0.07}}]}, "end": {"iao_charges": {"H226": -0.21, "H227": 0.41, "Hf31": 1.47, "O85": -0.79}, "localised orbitals over the valence edge of amorphous HfO₂": [{"eV": 0.02, "spin": "both", "filling": 1.0, "largest_shares": {"H226": 0.28, "O223": 0.16, "O85": 0.15, "O203": 0.06}}]}}, "ends_in_HSE06": {"start": [{"atom": "H226", "bonds_angstrom": {"H227": 0.745, "Hf32": 2.423}, "bond_angles_degrees": [85.6]}, {"atom": "H227", "bonds_angstrom": {"H226": 0.745}}, {"atom": "Hf31", "bonds_angstrom": {"O105": 2.027, "O115": 2.083, "O187": 2.14, "O103": 2.158, "O223": 2.161, "O89": 2.282, "O203": 2.374, "O85": 2.629}}, {"atom": "O85", "bonds_angstrom": {"Si146": 1.618, "Hf21": 2.077, "Hf31": 2.629}, "bond_angles_degrees": [85.2, 89.0, 141.7]}], "end": [{"atom": "H226", "bonds_angstrom": {"Si146": 1.564, "Hf31": 1.995}, "bond_angles_degrees": [106.7]}, {"atom": "H227", "bonds_angstrom": {"O85": 0.965}}, {"atom": "Hf31", "bonds_angstrom": {"H226": 1.995, "O105": 2.007, "O115": 2.091, "O223": 2.163, "O187": 2.164, "O103": 2.166, "O203": 2.293, "O89": 2.467}}, {"atom": "O85", "bonds_angstrom": {"H227": 0.965, "Si146": 1.928, "Hf21": 2.162}, "bond_angles_degrees": [110.1, 113.0, 118.3]}]}, "near_atoms_in_HSE06_angstrom": {"start": {"H227": [1.07, 0.15, 0.56], "O85": [-0.66, -0.64, -0.16], "H226": [1.62, 0.65, 0.66], "Si146": [-1.76, 0.42, -0.7], "O187": [0.21, -1.46, 2.04], "Hf31": [-1.57, -0.28, 2.28], "O176": [-1.09, 1.72, -1.41], "O223": [-2.51, 0.89, 0.73], "Hf21": [-0.44, -2.63, 0.39], "O175": [1.53, 1.87, -1.56], "O115": [-2.11, -2.11, 1.44], "Si128": [0.19, 2.76, -1.33], "O203": [0.35, 1.02, 2.78], "O118": [-2.76, -0.49, -1.61], "O170": [1.53, -3.07, 0.07], "O74": [3.45, 1.37, 0.16], "Hf32": [1.87, -0.38, 2.84], "O59": [0.25, 3.53, 0.08], "O54": [3.36, -1.11, 1.03], "Si149": [3.03, 2.29, -1.13], "O62": [-2.01, -3.09, -1.25], "O67": [2.62, -2.42, -2.19], "Si132": [-3.31, -2.04, -1.57], "O105": [-2.28, 1.08, 3.6], "Si145": [4.33, 0.01, 0.31], "O103": [-1.22, -1.37, 4.11], "O89": [-3.59, -0.98, 3.09], "Hf2": [-2.64, -0.39, 5.19]}, "top, those over 0.1 Å from the start": {"H227": [0.0, 0.0, 0.0], "O85": [-0.54, -0.66, -0.64], "H226": [-0.09, 0.88, 0.81], "Si146": [-1.83, 0.43, -0.87], "O187": [0.37, -1.38, 1.86], "Hf31": [-1.23, -0.01, 2.13], "O176": [-1.21, 1.76, -1.57], "O223": [-2.51, 0.82, 0.6], "O175": [1.4, 1.81, -1.51], "O115": [-1.99, -1.83, 1.35], "Si128": [0.09, 2.76, -1.39], "O203": [0.57, 1.04, 2.94], "O118": [-2.83, -0.52, -1.71], "O74": [3.25, 1.22, 0.25], "Hf32": [1.98, -0.43, 2.91], "O59": [0.08, 3.57, 0.0], "O54": [3.34, -1.16, 1.14], "Si149": [2.88, 2.2, -1.01], "O105": [-2.29, 1.07, 3.44], "O103": [-1.08, -1.27, 3.99], "O89": [-3.65, -1.19, 3.19], "Hf2": [-2.59, -0.45, 5.06]}, "end, those over 0.1 Å from the start": {"H227": [0.54, -0.6, -1.21], "O85": [-0.32, -1.0, -1.03], "H226": [-0.53, 0.42, 0.55], "Si146": [-1.6, 0.37, -0.59], "O187": [0.27, -1.42, 1.88], "Hf31": [-1.46, -0.15, 2.23], "O223": [-2.63, 0.88, 0.74], "Hf21": [-0.4, -2.7, 0.3], "O175": [1.46, 1.79, -1.53], "O115": [-2.05, -1.86, 1.17], "O118": [-2.7, -0.56, -1.4], "O74": [3.28, 1.27, 0.24], "Si149": [2.94, 2.23, -1.04], "O62": [-2.06, -3.19, -1.25], "O103": [-1.19, -1.36, 4.01], "O89": [-3.6, -1.08, 3.03]}}, "run_times": ["r²SCAN relaxation in our DFT code (225 atoms): 109 s on 16 vCPUs (AMD EPYC).", "r²SCAN single point with a search for lower states in our DFT code, 4 runs (225 to 227 atoms): 203 to 622 s each on 16 vCPUs (AMD EPYC, AMD EPYC 9755, Intel Xeon).", "sketches of the reaction's routes from a model of springs: 4 s on 2 vCPUs (AMD EPYC).", "searches for saddles and their ends with a learned potential, and not DFT (227 atoms): 11 s on one shared H100.", "r²SCAN single point in our DFT code, 2 runs (227 atoms): 80 to 89 s each on 16 vCPUs (AMD EPYC, AMD EPYC 9755).", "r²SCAN relaxation of a reaction's end in our DFT code, 4 runs (227 atoms): 127 to 326 s each on 16 vCPUs (AMD EPYC, Intel Xeon 6975P-C).", "search of the reaction's routes with the learned potential PET-MAD (227 atoms): 630 s on 16 vCPUs (AMD EPYC).", "r²SCAN elastic band in our DFT code (227 atoms): 1,640 s on 16 vCPUs (Intel Xeon).", "HSE06 relaxation in our DFT code (225 atoms): 633 s on 16 vCPUs (AMD EPYC).", "HSE06 single point with a search for lower states in our DFT code (225 atoms): 48 s on one H200.", "HSE06 relaxation of a reaction's end in our DFT code, 2 runs (227 atoms): 632 to 695 s each on 16 vCPUs (AMD EPYC, Intel Xeon).", "HSE06 elastic band in our DFT code (227 atoms): 3,914 s on 32 vCPUs (AMD EPYC).", "HSE06 single point with a search for lower states in our DFT code, 3 runs (227 atoms): 48 to 49 s each on one H100.", "HISS single point with a search for lower states in our DFT code, 3 runs (227 atoms): 65 to 66 s each on one H100.", "HISS single point with a search for lower states in our DFT code (225 atoms): 75 s on one H200.", "RPBE single point with a search for lower states in our DFT code, 4 runs (225 to 227 atoms): 91 to 313 s each on 16 vCPUs (AMD EPYC, AMD EPYC 9755, Intel Xeon 6975P-C).", "r²SCAN+rVV10 single point with a search for lower states in our DFT code, 4 runs (225 to 227 atoms): 117 to 248 s each on 16 vCPUs (AMD EPYC, AMD EPYC 9755, Intel Xeon, Intel Xeon 6975P-C).", "r²SCAN displacements of hydrogen in our DFT code, 3 runs (227 atoms): 386 to 696 s each on 16 vCPUs (AMD EPYC, Intel Xeon)."]}